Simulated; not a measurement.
{"formula": "KCeAuSe3", "space_group": "Cmcm", "property": "band gap", "method": {"name": "HSE06, without phonons or spin–orbit coupling, but for the values that name the coupling", "program": "dft", "known_error": "In our three tests on gaps that end in an empty f level, HSE06 without spin–orbit coupling lay 0 to 1.1 eV above the measured optical gap."}, "notes": ["The change that spin–orbit coupling makes to the gap is from HSE06 made self-consistent with it.", "Coordinates of k are in the reciprocal axes of the conventional cell.", "The remaining notes are on the crystal's structure and ground state.", "r²SCAN leaves the 4f electron of trivalent Ce at the Fermi level, which can make an insulator a metal. A partly filled 4f shell has several states in r²SCAN, and a calculation can end in one that is up to 0.1 eV per atom above the lowest."], "caution": "The crystal's structure or ground state is in some doubt; see the notes after the results.", "structure": {"cell": {"a": 4.197, "b": 14.328, "c": 10.762}, "sites": [["K", "4c", 0, 0.2495, 0.25], ["Ce", "4a", 0, 0, 0], ["Au", "4c", 0, 0.5417, 0.25], ["Se", "4c", 0, 0.9271, 0.25], ["Se", "8f", 0, 0.3661, 0.5468]], "relaxed_in": "r²SCAN+rVV10", "starting_structure": "a calculated one from the Alexandria database"}, "values": {"band_gap_eV": 1.37, "gap_type": "indirect", "valence_top_at": "Γ", "conduction_bottom_at": "zone-boundary point k = (0.5, 0.5, 0)", "least_direct_gap_eV": 1.56, "least_direct_gap_at": "Γ", "band_gap_with_spin_orbit_eV": 1.23, "least_direct_gap_with_spin_orbit_eV": 1.4}, "ground_state": {"method": "r²SCAN+rVV10", "program": "dft", "energy_above_hull_meV_per_atom": 3, "band_gap_eV": 0.7, "band_gap_with_spin_orbit_eV": 0.58, "magnetic_order": "none"}, "notes_on_the_results": {"notes": ["The remaining notes are on the crystal's structure and ground state.", "Its Ce comes out tetravalent, with no moment, which is doubtful in a compound without N, O, F or Cl: in our tests Ce was trivalent in all 30 such compounds that had a gap and a measured structure, though most of their formulas ask for that. So the real crystal, if it exists, may have moments on Ce, and then a narrower gap or none, whatever the method's usual error."]}, "run_times": {"this_property": ["HSE06 single point with band energies, 2 runs (12 atoms): 48 s (12 k-points, bands at 1 k-point) and 6.2 min (81 k-points, bands at 5 k-points) on 16 vCPUs.", "HSE06+SOC single point with band energies (12 atoms, 12 k-points, bands at 1 k-point): 3.9 min on 32 vCPUs (Intel Xeon).", "Together these used 3.9 vCPU-hours."]}}